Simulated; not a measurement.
{"formula": "Ba2MgWO6", "space_group": "Fm-3m", "property": "point defect", "of": {"defect": "N on O's site"}, "method": {"name": "HSE06 supercell at one k-point, with the atoms held where r²SCAN left them after a search in PBEsol, and corrected for its size", "program": "VASP 6.6.1, with our DFT code for the band gap and the permittivities, and pydefect 0.10.1 for the correction", "known_error": "Only two deep acceptors' levels were checked, which were 0.06 and 0.13 eV deeper than measured."}, "notes": ["Each charge's spin was chosen at a k-point that splits degenerate levels, and in PBEsol unless another came close there, so a higher one may be the true one. Only the nearest neighbours are listed, so longer bonds may be left out.", "The remaining notes are on the crystal's structure and ground state.", "In a wide-gap oxide of Ti, V, Nb, Ta, Mo or W, the gap in r²SCAN is typically 0 to 15% below the measured edge of absorption, by our tests."], "caution": "Some of these results are doubtful; see the notes after them.", "structure": {"cell": {"a": 8.113}, "sites": [["Ba", "8c", 0.25, 0.25, 0.25], ["Mg", "4a", 0, 0, 0], ["W", "4b", 0.5, 0.5, 0.5], ["O", "24e", 0.262, 0, 0]], "relaxed_in": "r²SCAN", "starting_structure": "a measured one from the Crystallography Open Database"}, "values": {"host_band_gap_eV": 4.32, "stable_charges": [3, 2, 1, 0, -1], "transition_levels": [{"charges": "+3/+2", "above_valence_band_eV": 0.29, "below_conduction_band_eV": 4.03}, {"charges": "+2/+1", "above_valence_band_eV": 1.4, "below_conduction_band_eV": 2.92}, {"charges": "+1/0", "above_valence_band_eV": 1.47, "below_conduction_band_eV": 2.84}, {"charges": "0/-1", "above_valence_band_eV": 1.57, "below_conduction_band_eV": 2.75}]}, "ground_state": {"method": "r²SCAN", "program": "our DFT code", "energy_above_hull_meV_per_atom": 0, "magnetic_order": "none"}, "notes_on_the_results": {"notes": ["Charges from +3 to −1 were calculated, in a supercell of 60 atoms whose images lie 9.9 Å apart. There, at one mean-value k-point, away from Γ, VASP relaxed 17 defect structures with PBEsol, and then, with r²SCAN, the best at each charge that the defect held. A relaxation stops, often at its first step in the second functional, once it is predicted to gain under 4 meV more in the first or 8 meV in the second, and that gain is counted. One that runs out of steps may have up to 50 meV left. The size correction (after Kumagai and Oba) uses a static permittivity of 21.", "VASP then ran HSE06 on five of the defect's structures and on the perfect cell, with the atoms held. Those are the states that were stable in r²SCAN or might become so, and the hybrid hasn't tested any other charge. The valence-band top is the perfect cell's highest level, moved by r²SCAN's step from its k-point to the true top, and the gap of 4.3 eV is HSE06's by our DFT code. These values leave out spin–orbit coupling, which narrows the ground state's gap by 0.03 eV.", "As the Fermi level rises through the gap, the defect's charge goes from +3 to +2, then +1, then 0, then −1. (+3/+2) lies 0.29 eV above the valence-band top and 4.03 eV below the conduction-band bottom. (+2/+1) lies 1.40 eV above the valence-band top and 2.92 eV below the conduction-band bottom. (+1/0) lies 1.47 eV above the valence-band top and 2.84 eV below the conduction-band bottom. (0/−1) lies 1.57 eV above the valence-band top and 2.75 eV below the conduction-band bottom.", "Counting from the valence-band top, the study from r²SCAN's energies, in the same gap, has (+3/+2) at 0.34 eV; (+2/+1) at 1.09 eV; (+1/0) at 1.46 eV; (0/−1) at 1.68 eV.", "At a charge of −1, it has 1 W at 1.80 Å and 1 Mg at 2.14 Å, where O had 1 W at 1.93 Å and 1 Mg at 2.13 Å. At a charge of 0, with one unpaired electron and 61% of the atoms' spin on one N, it has 1 W at 1.96 Å and 1 Mg at 2.16 Å, where O had 1 W at 1.93 Å and 1 Mg at 2.13 Å. At a charge of +1, with two unpaired electrons and 70% of the atoms' spin on one N, it has 1 W at 2.14 Å, 1 Mg at 2.17 Å and 4 Ba at 2.93 Å, where O had 1 W at 1.93 Å, 1 Mg at 2.13 Å and 4 Ba at 2.87 Å. At a charge of +2, with one unpaired electron and 58% of the atoms' spin on one N, it has 1 O at 1.37 Å and 1 W at 2.00 Å, where O had 1 W at 1.93 Å and 1 Mg at 2.13 Å (of which 1 Mg is now 3.31 Å away), and lies 1.5 Å off the site. At a charge of +3, it has 1 O at 1.28 Å and 1 W at 2.00 Å, where O had 1 W at 1.93 Å and 1 Mg at 2.13 Å (of which 1 Mg is now 3.61 Å away), and lies 1.7 Å off the site.", "At a charge of +3, HSE06 leaves a force of 0.9 eV/Å, net of any in the perfect cell, on an atom, so that state might gain up to some tenths of an eV by relaxing.", "That near the valence-band top, and at so high a charge, (+3/+2) may not lie in the gap at all, given the error of the correction for the cell's size.", "The charges +1 and 0 are stable by 0.05 eV at most, which is within this method's error, so they may not all be stable. In the study in r²SCAN, the last hole at a charge of +3 is bound hardly more deeply, if at all, than one that traps itself in the perfect crystal, which gains 0.46 eV with its self-interaction avoided. So it may belong or pass to the host, and that charge may not be stable. In such a compound of W, HSE06's gap may be too wide as well as too narrow, and the levels' depths err with it."]}, "run_times": {"this_property": ["Our DFT code, HSE06 single point (10 atoms, 4×4×4 k-mesh): 11 s on 16 vCPUs (AMD EPYC).", "Our DFT code, r²SCAN single point with band energies (10 atoms, 5×5×5 k-mesh, bands at 4 k-points): 7 s on 4 vCPUs (Intel Xeon Platinum 8488C).", "Our DFT code, r²SCAN DFPT Γ-point phonons, permittivity and Born charges with their ground state (10 atoms, 4×4×4 k-mesh, further k-points of its own for the field's response): 27 s on 4 vCPUs (AMD EPYC).", "pydefect, finite-size charge corrections, 23 runs: 2 to 3 s each on 4 vCPUs (AMD EPYC), summing to 57 s.", "Its runs, timed or not, include those on the perfect crystal, and the semilocal search for the defect's structures."]}}